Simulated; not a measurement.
{"formula": "KGeAsSe3", "space_group": "P2_1/m", "property": "refractive index and optical absorption", "method": {"name": "r²SCAN+rVV10 by independent particles, moved to HSE06's gap, without excitons, local fields, phonons or spin–orbit coupling", "program": "dft", "known_error": "In our tests on 54 crystals with direct gaps over 1.2 eV, it missed the refractive index measured below the gap by 3% on average, while Abbe numbers were about a quarter too high, and absorption near the edge was often only half the measured."}, "notes": ["The onsets share the error of HSE06's gap. In our tests on 150 semiconductors to which it gave 1 to 4 eV, HSE06 missed the measured gap by 0.3 eV on average, and was up to about 1 eV too narrow in ionic ones.", "Coordinates of k are in the reciprocal axes of the conventional cell."], "caution": "Some of these results are doubtful; see the notes after them.", "values": {"refractive_index_at_long_wavelengths": 3.46, "electronic_permittivity": 12.2, "refractive_index_at_589_nm": 3.82, "refractive_index_at_589_nm_by_polarisation": {"at 35° from a": 3.22, "along b": 3.92, "at 55° from c": 4.31}, "birefringence_at_long_wavelengths": 1.085, "birefringence_at_589_nm": 1.087, "abbe_number": null, "onset_of_direct_absorption_at_1_per_μm_eV": 1.25, "onset_above_band_gap_eV": 0.13, "onset_of_direct_absorption_at_10_per_μm_eV": 1.63, "direct_absorption_at_589_nm_per_μm": 13, "efficiency_of_an_ideal_solar_cell_0.5_μm_thick_by_direct_absorption_percent": 28.5}, "structure": {"cell": {"a": 8.392, "b": 3.858, "c": 10.589, "beta": 110.83}, "sites": [["K", "2e", 0.2315, 0.25, 0.2751], ["Ge", "2e", 0.1297, 0.25, 0.5533], ["As", "2e", 0.6338, 0.25, 0.149], ["Se", "2e", 0.124, 0.25, 0.7859], ["Se", "2e", 0.6077, 0.25, 0.9046], ["Se", "2e", 0.6574, 0.25, 0.4269]], "relaxed_in": "r²SCAN+rVV10", "starting_structure": "a calculated one from the Alexandria database"}, "ground_state": {"method": "r²SCAN+rVV10", "program": "dft", "energy_above_hull_meV_per_atom": 95, "magnetic_order": "none"}, "notes_on_the_results": {"notes": ["Every transition is moved up by 0.26 eV, which makes the least direct gap 1.22 eV, as in HSE06. The band gap in HSE06 is 1.11 eV, and without phonons nothing is absorbed between the two.", "The transition across r²SCAN+rVV10's least direct gap, at a point near k = (0.03, 0, −0.18), is weak: its Kane energy 2|p|²/m is 0.94 eV, as a mean over polarisations. The first transition at that point whose mean Kane energy is 1 eV or more lies 0.74 eV higher.", "Some polarisation reaches 1 per μm at 1.22 eV, and at 1.78 eV all of them do, a spread of 0.56 eV. The first polarisation lies at 41° from a and the last at 19° from c, 89° apart.", "Up to 8 eV, the mean ε₂, smoothed by 0.1 eV, has a peak of 17 at 3.9 eV.", "Light of 589 nm lies above the direct gap, so the index there is the real part of a complex one, which we haven't tested and which can change fast with the wavelength. The mean index rises by 0.3445 from 656 to 486 nm, for an Abbe number of 8.2, which doesn't count, since the crystal absorbs at or near those wavelengths.", "The mean indices, the absorption, its onsets and the efficiency are from n and k averaged over the three principal polarisations, whose permittivities are the eigenvalues of the complex tensor. The electronic permittivity is the mean of those eigenvalues in the static limit, and so needn't be the mean index squared. At 589 nm the three polarisations have indices of 3.22, 3.92 and 4.31, and coefficients 4πk/λ of 1.9, 31 and 4.9 per μm. The onsets that are given for single polarisations are for linear ones, which needn't be these. Where the polarisations differ much, a real film or powder can be far from their mean, depending on its grains' size and orientation.", "Sunlight (AM1.5G) offers 44.0 mA/cm² above the band gap of 1.11 eV, of which a film 500 nm thick on a mirror, with no reflection at its front, absorbs 38.0 by direct transitions. With only the radiative loss of a perfect absorber with that gap, a film's efficiency would be 28.5%.", "The remaining notes are on the crystal's structure and ground state.", "At its size, the gap in r²SCAN+rVV10 is typically 20 to 40% too narrow, by our tests, and can be under half the real one."]}, "run_times": {"this_property": ["HSE06 single point with band energies (12 atoms, 48 k-points, bands at 8 k-points): 1.8 min on 16 vCPUs (Intel Xeon).", "r²SCAN+rVV10 single point with independent-particle optics (12 atoms, 120 k-points, 60-point k-mesh for the optics, 144 bands, k·p interpolation between the k-points): 33 s on 16 vCPUs (Intel Xeon).", "r²SCAN+rVV10 single point with independent-particle optics (12 atoms, 120 k-points, 1 k-point for the optics, 19 empty bands): 23 s on 16 vCPUs (Intel Xeon).", "Together these used 43 vCPU-minutes."]}}